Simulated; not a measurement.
{"formula": "MoFeGe", "space_group": "F-43m", "property": "second-order optical susceptibility", "method": {"name": "r²SCAN perturbation theory to third order, for the electrons at low frequency with the ions held", "program": "The DFT code, with our own scripts for the figures over directions", "known_error": "The error of these figures isn't known, since our tests against measurement counted no such run."}, "notes": ["The response has local fields but no excitons, and keeps r²SCAN's own gap, which is about 0.0 eV on its k-mesh, though a mesh can miss the band edges.", "A direction in square brackets is a lattice vector's.", "The remaining notes are on the crystal's structure and ground state.", "r²SCAN puts the magnetic metals Cr, Fe and Co too low in energy beside many of their compounds, so one that has been made can seem unstable, most of all where that element is among its competing phases.", "In an intermetallic compound, boride, carbide or silicide of a transition metal, the gap in r²SCAN can be too wide as well as too narrow."], "caution": "Some of these results are doubtful; see the notes after them.", "values": {"powder_d_pm_per_V": null, "largest_d_with_pump_and_harmonic_polarised_alike_pm_per_V": null}, "structure": {"cell": {"a": 5.581}, "sites": [["Mo", "4a", 0, 0, 0], ["Fe", "4c", 0.25, 0.25, 0.25], ["Ge", "4b", 0.5, 0.5, 0.5]], "relaxed_in": "r²SCAN", "starting_structure": "a calculated one from the Alexandria database"}, "ground_state": {"method": "r²SCAN", "program": "dft", "energy_above_hull_meV_per_atom": 70, "magnetic_order": "none"}, "notes_on_the_results": {"notes": ["This run failed a check, so its figures are only in these notes, as calculated, and aren't given as values. In r²SCAN the gap is only 0.05 eV, under our limit of 0.3 eV, below which a response of third order may be far off.", "d = χ⁽²⁾/2 in pm/V, with x, y and z along a, b and c: d₁₄ = +186, and symmetry gives the rest.", "Kurtz and Perry's root mean square over orientations, as for a powder, is 157 pm/V. With the pump and its harmonic polarised alike, d reaches 215 pm/V, along [111].", "The electrons' refractive index at low frequency is 5.685. Miller's ratio, the powder's d over the cube of the mean susceptibility of 31.3, is 0.005 pm/V. The run bounds its own numerical error at 0.17 pm/V in an entry of d."]}, "run_times": {"this_property": ["r²SCAN DFPT Raman tensors and χ⁽²⁾ with their ground state (3 atoms, 6×6×6 k-mesh, 14×14×14 k-mesh for the density and further k-points of its own for the field's response): 68 s on 16 vCPUs (Intel Xeon)."]}}